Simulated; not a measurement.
{"formula": "Ta4AlC3", "space_group": "P6_3/mmc", "property": "the optical frequencies, with the atoms that move in each", "method": {"name": "lattice dynamics at Γ, starting from the crystal as relaxed in rev-vdW-DF2", "program": "VASP 6.6.1", "run_in": "rev-vdW-DF2", "as_run": ["VASP calculated the vibrations at Γ from displacements in rev-vdW-DF2, for the relaxed crystal."], "in_general": "The harmonic frequencies at the zone centre of the primitive cell are calculated in the ground state's own method and magnetic order, for a metal or an insulator. They leave out the longitudinal shift, anharmonicity and the rest of the zone, so they can't show that a crystal is stable. Against 15 or more crystals' measurements, r²SCAN's and HSE06's highest frequency was typically 2 or 3% off, more if soft. Our DFT code gives the force constants, or VASP the forces on displaced atoms, from which our own scripts take them. The scripts impose the crystal's symmetry and the acoustic sum rule, and find the modes.", "caveats": ["Two forms have this group. This is α, of the Ti₄AlN₃ type, and β is calculated apart."]}, "notes": ["VASP calculated the vibrations at Γ from displacements in rev-vdW-DF2, for the relaxed crystal."], "structure": {"cell": {"a": 3.126, "c": 24.17}, "sites": [["Ta", "4e", 0, 0, 0.1576], ["Ta", "4f", "1/3", "2/3", 0.0551], ["Al", "2c", "1/3", "2/3", 0.25], ["C", "2a", 0, 0, 0], ["C", "4f", "1/3", "2/3", 0.6081]], "relaxed_in": "rev-vdW-DF2", "starting_structure": "a measured one from the Crystallography Open Database"}, "values": {"lowest_optical_vibration_at_Γ_in_cm⁻¹": 40, "highest_vibration_at_Γ_without_the_longitudinal_shift_in_cm⁻¹": 679}, "notes_on_the_results": {"notes": ["Optical vibrations at Γ in cm⁻¹, each with the element that has the largest share of its kinetic energy: 40 (×2, 95% Ta), 59 (95% Ta), 66 (×2, 91% Ta), 81 (×2, 97% Ta), 99 (91% Ta), 117 (×2, 93% Ta), 124 (×2, 96% Ta), 125 (×2, 99% Ta), 128 (98% Ta), 129 (×2, 100% Ta), 174 (95% Ta), 176 (×2, 90% Al), 176 (×2, 90% Al), 187 (100% Ta), 204 (98% Ta), 210 (100% Ta), 334 (92% Al), 335 (91% Al), 556 (×2, 97% C), 556 (×2, 97% C), 604 (95% C), 604 (95% C), 645 (×2, 98% C), 646 (97% C), 646 (98% C), 646 (×2, 97% C), 647 (×2, 98% C), 649 (×2, 97% C), 677 (100% C), 679 (100% C).", "Each element's frequency in cm⁻¹, if one of its atoms moved in every primitive cell, all in step, with the other atoms held, as a root mean square over sites and directions: Ta 148, Al 233 and C 619. That leaves out the forces between an atom and its own copies, the nearest 3.1 Å away, so an atom that moved alone could be far faster. The root mean square of all the frequencies at Γ, with the three acoustic ones as zero, is 402 cm⁻¹."]}, "run_times": {"this_calculation": ["VASP, rev-vdW-DF2 forces in one displaced cell for Γ phonons, 12 runs (16 atoms, 512 k-points): 6.0 to 26 min each on 16 vCPUs, summing to 2.7 h."]}}